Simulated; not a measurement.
{"material": "amorphous Si₈₅Al₁₅ oxide", "nominal_atomic_percent": {"Al": 5.13, "O": 65.81, "Si": 29.06}, "how_its_cells_were_made": "The learned potential PET-MAD-S 1.6 cooled 6 melts of about 100 atoms (starting temperature 4300 to 4500 K) at 94 to 99 K/ps, with its pressure corrected to DFT's, to 45% of their starting temperature, and then to 300 K in a few ps. VASP, in r²SCAN+rVV10 without spin, then relaxed each glass's atoms and volume at 0 K. Springs kept the hot anions from pairing. So fast a quench leaves more disorder than a real glass has, and the composition may really crystallise or unmix.", "cell": "Number 6 of 6. One cell's values scatter about the glass's.", "atoms_in_the_cell": {"Al": 4, "O": 64, "Si": 29}, "structure": {"method": "A learned potential's quench, last relaxed in r²SCAN+rVV10 by our DFT code.", "cubic_cell_side_angstrom": 11.018, "positions_angstrom": {"Al": [[9.7, 3.72, 10.36], [2.9, 2.77, 7.43], [0.58, 9.02, 10.05], [5.83, 10.78, 9.64]], "O": [[0.71, 1.75, 0.03], [5.6, 5.79, 7.85], [4.44, 5.04, 1.37], [2.57, 1.34, 6.53], [10.09, 9.84, 10.22], [8.96, 0.73, 6.6], [4.73, 9.84, 0.04], [1.19, 6.88, 6.37], [6.86, 3.5, 9.22], [3.03, 4.08, 6.31], [2.11, 10.85, 4.4], [8.12, 5.17, 7.56], [0.38, 10.79, 6.34], [3.86, 5.95, 9.87], [0.55, 4.29, 10.66], [6.68, 1.04, 8.32], [5.29, 1.52, 10.32], [6.35, 9.92, 3.53], [2.11, 6.05, 0.85], [5.18, 9.3, 5.92], [0.44, 9.5, 2.78], [9.96, 0.21, 1.57], [4.81, 10.24, 8.39], [0.16, 2.23, 2.55], [1.75, 2.86, 8.76], [6.54, 4.72, 2.85], [4.34, 4.01, 3.9], [0.02, 7.08, 10.7], [3.03, 9.63, 2.22], [4.23, 7.53, 0.92], [8.59, 7.81, 9.85], [9.92, 8.14, 6.47], [7.32, 10.17, 10.27], [2.75, 9.76, 6.74], [8.78, 9.09, 2.63], [2.24, 8.25, 4.3], [10.7, 5.5, 1.8], [9.75, 10.93, 4.21], [7.84, 9.41, 5.51], [7.52, 2.82, 6.78], [3.06, 3.1, 11.01], [8.74, 5.81, 3.58], [0.08, 6.88, 3.99], [2.02, 9.6, 10.8], [3.33, 0.73, 0.84], [8.47, 9.67, 8.06], [5.08, 2.64, 1.71], [10.37, 6.39, 8.32], [5.77, 7.68, 9.83], [9.38, 2.64, 0.63], [9.11, 5.33, 10.46], [4.5, 2.71, 8.13], [6.77, 7.38, 3.5], [2.42, 5.68, 4.33], [6.47, 0.58, 5.69], [7.35, 7.53, 7.1], [10.71, 4.3, 4.14], [6.71, 5.59, 5.37], [4.01, 7.81, 7.86], [1.99, 3.08, 4.09], [0.78, 8.52, 8.43], [9.42, 3.16, 8.75], [10.81, 2.04, 5.22], [6.68, 8.51, 1.24]], "Si": [[8.07, 3.66, 8.08], [10.3, 5.63, 3.37], [7.17, 5.85, 3.83], [9.98, 10.18, 2.8], [5.09, 4.09, 2.5], [8.63, 9.45, 9.67], [7.19, 8.75, 2.75], [1.49, 6.91, 4.79], [1.94, 9.57, 3.43], [6.91, 6.01, 6.91], [2.96, 4.21, 4.74], [0.59, 5.75, 0.52], [5.78, 2.35, 8.92], [4.8, 6.8, 8.82], [7.44, 1.21, 6.8], [4.18, 2.04, 0.51], [4.2, 9.31, 7.24], [1.98, 10.99, 6.03], [10.53, 1.68, 1.19], [3.67, 6.09, 0.47], [10.22, 0.59, 5.6], [3.19, 10.15, 0.71], [0.11, 7.52, 7.39], [9.65, 6.63, 9.75], [1.58, 2.92, 10.32], [6.39, 10.05, 5.16], [0.41, 2.88, 3.99], [8.44, 8.67, 6.8], [5.46, 8.35, 0.25]]}}, "density": {"method": "The volume that VASP's r²SCAN+rVV10 gave after the learned potential's quench.", "known_error": "It was 4% from the measured density (root mean square) in 45 oxide glasses and dense films.", "g_per_cm3": 2.42}, "thermal_conductivity": {"method": "Calculated by the harmonic theory of Allen and Feldman, in r²SCAN+rVV10 without spin, by our plane-wave PAW DFT code. That relaxed the cell's atoms again at its volume, to 0.003 eV/Å, and found its force constants by perturbation theory, at 500 eV and Γ. They were interpolated to 4×4×4 wavevectors, with the long-ranged forces of the Born charges. A mode's diffusivity sums its couplings to the others by the heat flux, and we gave that sum's delta function a Gaussian's standard deviation of 1.6 meV, which is four spacings of the lower half of the modes. The modes have Bose–Einstein statistics, and the structure is frozen at every temperature. Anharmonicity, the long free paths of sound waves, any electrons' heat and a film's interfaces are left out.", "known_error": "It usually reads low, and it failed its check on films. For about 55 bulk oxide glasses at room temperature, it gave a median 0.8 of the measured value, and 0.65 to 1.1 for eight in ten. About a quarter of those were measured as diffusivities, which we multiplied by our own heat capacities. For 19 oxide and nitride films the median was 0.8 too, but that range was 0.5 to 1.6, and it predicted the changes between one laboratory's films no better than assuming none. In–Zn and In–Ga–Zn oxides read 0.45 to 0.75, and no oxide of Hf or Zr could be checked. Other temperatures are nearly unchecked, and the cold values can be much lower still, as Si₃N₄'s was at 100 K.", "at_300_k_w_per_m_k": 1.02, "along_x_y_and_z_at_300_k_w_per_m_k": [0.997, 0.945, 1.12], "by_temperature_w_per_m_k": {"100 K": 0.505, "150 K": 0.703, "200 K": 0.842, "250 K": 0.944, "300 K": 1.02, "400 K": 1.13, "500 K": 1.19, "600 K": 1.24}}, "dielectric_response": {"method": "Perturbation theory in r²SCAN+rVV10 by our DFT code, on a shifted 2×2×2 mesh, with the ions' part from the harmonic modes at Γ. One soft mode can dominate that part in a cell.", "known_error": "These weren't themselves checked against measurements. In 356 oxide cells both constants were a median 2% above those of a method in VASP, whose static constant erred by about 25% against measured oxides. That one was 1.6 to 1.8 times too high for five of nine films with much La or Zr, and only 0.4 to 0.6 of the four highest measured constants, those of Nb₂O₅, SrTa₂O₆, LaLuO₃ and a bismuth borate.", "electronic_dielectric_constant": 2.27, "static_dielectric_constant": 4.45, "mean_born_charges_e": {"Al": 2.75, "O": -1.63, "Si": 3.23}}, "run_times": ["r²SCAN+rVV10 relaxation, perturbation theory with a field and Allen–Feldman sums in our DFT code (97 atoms): 343 s on 16 vCPUs (AMD EPYC)."]}